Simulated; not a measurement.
{"material": "TiNiAs", "space_group": "Pnma (62)", "method": "Plane-wave PAW DFT in our DFT code, on a perfect, fully ordered crystal, which may really be disordered, or stable only at another pressure or temperature. The main method, r²SCAN, relaxed it at 0 K within its space group, and searched its primitive cell for a lower electronic or magnetic state. Its Fermi surface is in r²SCAN, PBEsol, LAK (the meta-GGA of Lebeda, Aschebrock and Kümmel), HSE06 and r²SCAN with spin–orbit coupling, all from that structure and any moments, with no further search. Spin–orbit coupling is left out unless it's named. The interpolated bands were cut into sheets at a row of energies, for a thermal mean at 295 K, and Chambers's formula was summed over the electrons' semiclassical orbits on them, without magnetic breakdown. Except in any section on phonons, the scattering isn't calculated. Every state is assumed to have either the same mean free path λ or the same relaxation time, whose size then cancels from the weak-field Hall coefficient. In r²SCAN, LAK and r²SCAN with spin–orbit coupling the sheets are the program's coarser ones, since the run with the usual ones failed. The Hall tensors for assumed scattering in r²SCAN, LAK and r²SCAN with spin–orbit coupling, at 295 K, and any bands' parts of them, come instead from further runs, in which our own code summed the weak-field limit of Chambers's formula over the sheets' triangles, with no orbits. Those sheets were cut at the usual accuracy.", "definitions": "The Hall tensor R is that of E = (R B) × J, and is negative for electrons. Its mean is a third of its trace. The Hall density is 1/|eR|, from that mean, and counts the carriers only for a single round pocket. ρλ is the resistivity times an equal path, and its mean is that of the mean conductivity. The Hall mobility is the size of the mean R over the mean resistivity, so in an anisotropic metal it mixes directions. It's left out where the anisotropy is extreme, or puts it above the mobility for every choice of axes. The ballistic conductance is per area of the named plane. x lies along a, y in the plane of a and b, and z at right angles to both.", "tests": "Our tests, as shares of a Hall tensor's largest component (or of 0.5e-10 m³/C, if that is more), for assumed scattering: in the main method, finer meshes and sheets moved about 4,000 metals' tensors at 0 K by a median 0.3%, about one in 100 by over 10%, and the worst by 56%. Our own sum over the triangles stands in for the orbits where the usual sheets failed, where ρλ differs over tenfold between directions, or where the tensors at 0 and 295 K lie very far apart. In PBEsol, VASP with BoltzTraP2 repeated 131 cells of up to 8 atoms within a median 2.5% for equal paths and 5% for equal times, though a tenth were over about 20% off, and the worst 73%. The finer settings moved the mean transverse magnetoresistance at 100 T nm by a median 0.3% of itself and up to 20%, where it's over 0.001%. HSE06's k-mesh is twice as coarse as the others', and neither it nor the phonons' meshes were tested.", "lab_check": "Our Hall coefficients missed their lab check, which was fixed beforehand for equal paths. In 15 nonmagnetic compounds at room temperature, two of them silicides and none an aluminide, the main method's differed from the measured ones by a median 59%, with one sign wrong, and 5 of 14 elements' signs were wrong too. For equal times the compounds' differed by 57%, with no sign wrong. With the phonons' own scattering they differed by 39%, with no sign wrong, in the 14 that gave a value. Most of the measurements are of films or were read off figures, and three doubtful ones were left out. Other studies of three of our worst misses, which we looked for only afterwards, differ from those used by up to tenfold and lie nearer to ours, so these figures may overstate our errors up to twofold.", "series": ["Crystals in Pnma with 4 As, 4 Ni and 4 X in the primitive cell: Hall coefficients", "Crystals in Pnma with 4 Ni, 4 Ti and 4 X in the primitive cell: Hall coefficients"], "doubts": ["Some of these results are doubtful; see the notes after them."], "with_the_phonons'_scattering": "Its phonons weren't calculated, so its stability is unchecked too.", "Hall_coefficient_at_295_K_for_assumed_scattering_1e-10_m3_C": {"r²SCAN": {"equal_mean_free_paths": {"field along a": 2.39, "field along b": 0.742, "field along c": 0.09, "mean": 1.07}, "equal_relaxation_times": {"field along a": 0.788, "field along b": -0.177, "field along c": 3.22, "mean": 1.28}}, "PBEsol": {"equal_mean_free_paths": {"field along a": 2.87, "field along b": 0.664, "field along c": -2.15, "mean": 0.461}, "equal_relaxation_times": {"field along a": 0.778, "field along b": -0.86, "field along c": -0.658, "mean": -0.247}}, "LAK": {"equal_mean_free_paths": {"field along a": 2.83, "field along b": 1.3, "field along c": 0.687, "mean": 1.61}, "equal_relaxation_times": {"field along a": 1.74, "field along b": 1.12, "field along c": 4.58, "mean": 2.48}}, "HSE06": {"equal_mean_free_paths": {"field along a": 1.63, "field along b": 3.6, "field along c": 5.28, "mean": 3.5}, "equal_relaxation_times": {"field along a": -0.062, "field along b": 4.04, "field along c": 12.0, "mean": 5.34}}, "r²SCAN with spin–orbit coupling": {"equal_mean_free_paths": {"field along a": 2.51, "field along b": 0.926, "field along c": -0.023, "mean": 1.14}, "equal_relaxation_times": {"field along a": 1.63, "field along b": 0.549, "field along c": 2.61, "mean": 1.6}}}, "its_mean_for_equal_paths": {"sign": "All 5 methods with a value have it positive, though they share that assumption.", "range_across_methods_1e-10_m3_C": 3.04, "as_percent_of_their_mean_size": 200.0, "equal_times_give_the_opposite_sign_in": ["PBEsol"]}, "from_that_mean": {"r²SCAN": {"sign": "as of holes", "Hall_density_1e22_per_cm3": 5.82, "Hall_density_per_atom": 0.791, "Hall_mobility_for_each_nm_of_path_cm2_V_s": 0.51}, "LAK": {"sign": "as of holes", "Hall_density_1e22_per_cm3": 3.89, "Hall_density_per_atom": 0.529, "Hall_mobility_for_each_nm_of_path_cm2_V_s": 0.758}, "HSE06": {"sign": "as of holes", "Hall_density_1e22_per_cm3": 1.78, "Hall_density_per_atom": 0.243, "Hall_mobility_for_each_nm_of_path_cm2_V_s": 1.54}, "r²SCAN with spin–orbit coupling": {"sign": "as of holes", "Hall_density_1e22_per_cm3": 5.49, "Hall_density_per_atom": 0.747, "Hall_mobility_for_each_nm_of_path_cm2_V_s": 0.531}}, "by_band_in_r²SCAN_for_equal_paths": {"about": "The bands near the Fermi level, upwards in energy, but for those with next to no part. Two that a screw axis sticks together on a face of the zone count as one.", "bands": [{"percent_of_the_conductivity": 49.0, "part_of_the_mean_Hall_coefficient_1e-10_m3_C": 6.49}, {"percent_of_the_conductivity": 51.0, "part_of_the_mean_Hall_coefficient_1e-10_m3_C": -5.42}]}, "magnetoresistance": {"about": "The rise of the resistivity in a field, in % and to no finer than 0.001, for equal paths. It depends only on the field times the path. A mean is over fields and currents along x, y and z. These values have no lab check.", "transverse_mean": {"r²SCAN": {"100 T nm": 2.6, "1000 T nm": 52.0}, "PBEsol": {"100 T nm": 2.7, "1000 T nm": 55.0}, "LAK": {"100 T nm": 2.4, "1000 T nm": 51.0}, "HSE06": {"100 T nm": 2.4, "1000 T nm": 53.0}, "r²SCAN with spin–orbit coupling": {"100 T nm": 3.2, "1000 T nm": 66.0}}, "longitudinal_mean": {"r²SCAN": {"100 T nm": 1.7, "1000 T nm": 32.0}, "PBEsol": {"100 T nm": 1.8, "1000 T nm": 33.0}, "LAK": {"100 T nm": 1.6, "1000 T nm": 32.0}, "HSE06": {"100 T nm": 1.5, "1000 T nm": 33.0}, "r²SCAN with spin–orbit coupling": {"100 T nm": 1.6, "1000 T nm": 27.0}}, "in_r²SCAN_at_100_T_nm": {"field along x": {"current along x": 1.0, "current along y": 2.8, "current along z": 1.6}, "field along y": {"current along x": 2.3, "current along y": 2.8, "current along z": 2.5}, "field along z": {"current along x": 1.9, "current along y": 4.3, "current along z": 1.3}}}, "Fermi_surface": {"r²SCAN": {"rho_lambda_1e-16_ohm_m2": {"along a": 15.5, "along b": 28.6, "along c": 23.1, "mean": 21.0}, "mean_speed_1e5_m_s": 2.0, "ballistic_conductance_1e15_S_m2": {"(001)": 0.336, "(100)": 0.425, "(010)": 0.302, "(110)": 0.332, "(101)": 0.4, "(011)": 0.304, "(111)": 0.335}}, "PBEsol": {"rho_lambda_1e-16_ohm_m2": {"along a": 15.2, "along b": 29.0, "along c": 23.2, "mean": 20.9}, "mean_speed_1e5_m_s": 1.85, "ballistic_conductance_1e15_S_m2": {"(001)": 0.336, "(100)": 0.434, "(010)": 0.298, "(110)": 0.334, "(101)": 0.403, "(011)": 0.302, "(111)": 0.336}}, "LAK": {"rho_lambda_1e-16_ohm_m2": {"along a": 15.6, "along b": 28.5, "along c": 23.6, "mean": 21.2}, "mean_speed_1e5_m_s": 2.07, "ballistic_conductance_1e15_S_m2": {"(001)": 0.331, "(100)": 0.424, "(010)": 0.302, "(110)": 0.33, "(101)": 0.397, "(011)": 0.303, "(111)": 0.333}}, "HSE06": {"rho_lambda_1e-16_ohm_m2": {"along a": 17.9, "along b": 28.1, "along c": 24.9, "mean": 22.8}, "mean_speed_1e5_m_s": 3.13, "ballistic_conductance_1e15_S_m2": {"(001)": 0.308, "(100)": 0.374, "(010)": 0.296, "(110)": 0.315, "(101)": 0.363, "(011)": 0.294, "(111)": 0.313}}, "r²SCAN with spin–orbit coupling": {"rho_lambda_1e-16_ohm_m2": {"along a": 15.8, "along b": 29.1, "along c": 23.5, "mean": 21.4}, "mean_speed_1e5_m_s": 1.97, "ballistic_conductance_1e15_S_m2": {"(001)": 0.329, "(100)": 0.417, "(010)": 0.295, "(110)": 0.327, "(101)": 0.394, "(011)": 0.297, "(111)": 0.33}}}, "at_0_K": {"Hall_coefficient_1e-10_m3_C": {"r²SCAN": {"equal_mean_free_paths": {"field along a": 1.97, "field along b": -0.064, "field along c": 1.4, "mean": 1.1}, "equal_relaxation_times": {"field along a": 0.847, "field along b": -0.961, "field along c": 7.77, "mean": 2.55}}}, "largest_change_of_a_component_with_finer_meshes_and_sheets_in_r²SCAN": {"equal_mean_free_paths": {"1e-10_m3_C": 0.007, "percent_of_the_largest_component": 0.4}, "equal_relaxation_times": {"1e-10_m3_C": 0.011, "percent_of_the_largest_component": 0.1}}}, "copper_calculated_likewise": {"Hall_coefficient_at_295_K_1e-10_m3_C": {"with_the_phonons'_scattering": {"r²SCAN": -0.399, "PBEsol": -0.389, "RPBE": -0.477}, "equal_mean_free_paths": {"r²SCAN": -0.357, "PBEsol": -0.358, "LAK": -0.35, "HSE06": -0.375}, "equal_relaxation_times": {"r²SCAN": -0.452, "PBEsol": -0.453, "LAK": -0.444, "HSE06": -0.472}}, "transverse_magnetoresistance_at_100_T_nm_percent": {"r²SCAN": 0.027, "PBEsol": 0.027, "LAK": 0.027, "HSE06": 0.028}}, "structure_in_r²SCAN": {"conventional_cell": {"lengths_A": [6.2129, 3.7, 7.1032], "angles_deg": [90.0, 90.0, 90.0]}, "primitive_vectors_A": [[6.2129, 0.0, 0.0], [0.0, 3.7, 0.0], [0.0, 0.0, 7.1032]], "fractional_sites": [["Ti", 0.0248, 0.25, 0.1776], ["Ti", 0.4752, 0.75, 0.6776], ["Ti", 0.9752, 0.75, 0.8224], ["Ti", 0.5248, 0.25, 0.3224], ["Ni", 0.1481, 0.25, 0.5648], ["Ni", 0.3519, 0.75, 0.0648], ["Ni", 0.8519, 0.75, 0.4352], ["Ni", 0.6481, 0.25, 0.9352], ["As", 0.268, 0.25, 0.8786], ["As", 0.232, 0.75, 0.3786], ["As", 0.732, 0.75, 0.1214], ["As", 0.768, 0.25, 0.6214]]}, "notes_on_the_results": {"doubts": ["In HSE06 the program warned of a possible lower state, with a gap or unpaired spins, though true metals can get that warning too. None was searched for.", "For a field along at least one axis, the Hall coefficient's sign depends on the scattering.", "In r²SCAN its bands' parts of the mean Hall coefficient for equal paths nearly cancel, so unequal scattering could change even its sign."]}, "run_times": ["r²SCAN relaxation of the crystal, with a search for lower electronic states, in our DFT code (12 atoms): 377 s on 32 vCPUs (Intel Xeon).", "r²SCAN Fermi sheets at 295 K, with their orbits in a magnetic field, in our DFT code, in which at least one calculation stopped for want of memory: 133 s on 16 vCPUs (Intel Xeon).", "r²SCAN Fermi sheets at 295 K, with their orbits in a magnetic field, in our DFT code (12 atoms): 74 s on 16 vCPUs (AMD EPYC).", "r²SCAN Fermi sheets at 0 K, with their orbits in a magnetic field, in our DFT code, 2 runs (12 atoms): 83 to 123 s each on 16 vCPUs (Intel Xeon).", "PBEsol Fermi sheets at 295 K, with their orbits in a magnetic field, in our DFT code (12 atoms): 358 s on 16 vCPUs (AMD EPYC 9755).", "LAK Fermi sheets at 295 K, with their orbits in a magnetic field, in our DFT code, in which at least one calculation stopped for want of memory: 188 s on 16 vCPUs (Intel Xeon).", "LAK Fermi sheets at 295 K, with their orbits in a magnetic field, in our DFT code (12 atoms): 124 s on 16 vCPUs (Intel Xeon).", "HSE06 Fermi sheets at 295 K, with their orbits in a magnetic field, in our DFT code (12 atoms): 474 s on 16 vCPUs (Intel Xeon).", "r²SCAN with spin–orbit coupling Fermi sheets at 295 K, with their orbits in a magnetic field, in our DFT code, in which at least one calculation stopped for want of memory: 689 s on 16 vCPUs (Intel Xeon).", "r²SCAN with spin–orbit coupling Fermi sheets at 295 K, with their orbits in a magnetic field, in our DFT code (12 atoms): 86 s on 16 vCPUs (AMD EPYC).", "r²SCAN Fermi sheets at 295 K, for the sum over their triangles, in our DFT code (12 atoms): 158 s on 16 vCPUs (AMD EPYC).", "LAK Fermi sheets at 295 K, for the sum over their triangles, in our DFT code (12 atoms): 174 s on 16 vCPUs (AMD EPYC).", "r²SCAN with spin–orbit coupling Fermi sheets at 295 K, for the sum over their triangles, in our DFT code (12 atoms): 971 s on 16 vCPUs (Intel Xeon)."]}